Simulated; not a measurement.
{"formula": "CaLa2SbN", "space_group": "P4/mmm", "property": "optical response and colour of a metal", "method": {"name": "r²SCAN+rVV10", "program": "dft", "known_error": "In our tests on 21 metals, its reflectance near 633 nm missed the measured one by 4 percentage points in the median, but by 19 to 28 in copper, TiN and AuAl₂, and in an earlier test by 38 in VN."}, "notes": ["The spectrum is that of independent particles, without local fields or spin–orbit coupling. The free electrons' damping isn't calculated, but taken as 0.1 eV. The transitions between bands are smeared by 0.1 eV, and their lifetimes, which would smooth peaks and dips, are left out.", "A reflectance is a flat surface's at normal incidence, and the colour is that of its mirror reflection in daylight. They and ε are means over polarisations. The film is free-standing and has that mean ε, and the sunlight is AM1.5G. The sphere is far smaller than the wavelength, and a value for a range is a mean over photon energy. The dip is the lowest clear local minimum from 390 to 750 nm, and its place is only rough.", "r²SCAN+rVV10 misplaces the f levels of La, so the transitions from or to them are unreliable.", "The lowest plasmon is taken as the first energy at which ε₁ rises through zero with an ε₂ under 2, or under 5 if that zero is sharp. The strongest peak of energy loss can lie far higher."], "values": {"unscreened_plasma_energy_of_free_electrons_eV": 4.4, "least_unscreened_plasma_energy_over_polarisations_eV": 4.31, "polarisation_of_plasmon_and_onset": "none, as they are those of the mean ε", "lowest_plasmon_eV": 1.95, "interband_onset_eV": null, "width_of_clear_window_above_plasmon_eV": 0.0, "reflectance_percent": {"450 nm": 28, "550 nm": 13, "633 nm": 21, "650 nm": 29}, "permittivity_at_633_nm": {"ε1": 0.16, "ε2": 2.5}, "dip_in_reflectance": {"wavelength_nm": 570, "reflectance_percent": 12}, "interband_ε2": {"0.5 eV": 27, "0.75 eV": 21, "1 eV": 11, "1.25 eV": 9.1, "1.5 eV": 6.0, "2 eV": 2.2, "3 eV": 7.2, "5 eV": 8.0}, "colour_CIELAB": {"L*": 46, "a*": 14, "b*": -22, "C*": 26}, "sunlight_absorbed_by_an_opaque_piece_percent": 52, "daylight_through_a_10_nm_film_percent": 77, "width_of_hyperbolic_range_eV": 0.0, "absorption_of_a_small_sphere_in_water_um2_per_um3": {"400 to 700 nm": 14, "700 to 1350 nm": 18}, "mean_interband_ε2_from_800_to_2500_nm": 15}, "structure": {"cell": {"a": 5.048, "c": 4.889}, "sites": [["Ca", "1a", 0, 0, 0], ["La", "2e", 0, 0.5, 0.5], ["Sb", "1c", 0.5, 0.5, 0], ["N", "1b", 0, 0, 0.5]], "relaxed_in": "r²SCAN+rVV10", "starting_structure": "a calculated one from the Alexandria database"}, "ground_state": {"method": "r²SCAN+rVV10", "program": "dft", "energy_above_hull_meV_per_atom": 70, "magnetic_order": "none"}, "notes_on_the_results": {"notes": ["The free electrons' plasma energy is 4.40 eV (4.3 across c and 4.6 along c). With the transitions between bands, the lowest plasmon lies at 1.95 eV, where the mean ε₁ rises through zero and ε₂, with the free electrons' part, is 2.6. With such a loss a zero counts only if its width is under a fifth of its energy, and this one's width is 0.34 eV. By axis, the lowest plasmons are: 1.94 eV across c and 1.96 eV along c.", "Up to 8 eV, the mean ε₂ of the transitions between bands has a local peak of 12 at 3.6 eV. It is already over 1 at 0.3 eV, the lowest energy that is looked at, so no onset is given. It is over 1 at the plasmon, so no clear window, in which it would stay under 1, opens there.", "Between 0.5 and 5 eV, a small sphere of it in water absorbs with its most prominent peak at 1.81 eV, where its cross-section for each volume is 44 μm² per μm³ and ε is −2.1 + 3.5i for the polarisation that absorbs most. By 5 eV that cross-section has risen further, to 59. The sphere's plasmon needs ε₁ near −3.5 and a small ε₂.", "From 4.68 eV to 5.11 eV, ε₁ is negative for one polarisation and positive for another, and that is the widest of several such stretches. But to count as hyperbolic it has to be larger in size than ε₂ in both, and no such range is 0.05 eV wide. Within that stretch it comes nearest at 4.95 eV, where ε is −1.2 + 8.0i across c and 1.2 + 8.5i along c."]}, "run_times": {"this_property": ["r²SCAN+rVV10 single point with independent-particle optics (5 atoms, 432 k-points, 95 bands, k·p interpolation between the k-points): 53 s on 4 vCPUs (AMD EPYC)."]}}